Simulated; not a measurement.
{"formula": "CdZnS2", "space_group": "Pmn2_1", "property": "band gap", "method": {"name": "HSE06, without phonons or spin–orbit coupling, but for the values that name the coupling", "program": "dft", "known_error": "In our tests on 150 semiconductors to which it gave 1 to 4 eV, HSE06 missed the measured gap by 0.3 eV on average, and was up to about 1 eV too narrow in ionic ones."}, "values": {"band_gap_eV": 2.58, "gap_type": "direct", "valence_top_at": "Γ", "conduction_bottom_at": "Γ", "least_direct_gap_eV": 2.58, "band_gap_with_spin_orbit_eV": 2.58}, "structure": {"cell": {"a": 3.956, "b": 6.984, "c": 6.455}, "sites": [["Cd", "2a", 0, 0.0945, 0], ["Zn", "2a", 0, 0.4223, 0.4976], ["S", "2a", 0, 0.1053, 0.608], ["S", "2a", 0, 0.4367, 0.1322]], "relaxed_in": "r²SCAN", "starting_structure": "a calculated one from the Alexandria database"}, "ground_state": {"method": "r²SCAN", "program": "dft", "energy_above_hull_meV_per_atom": 21, "band_gap_eV": 1.98, "magnetic_order": "none"}, "notes_on_the_results": {"notes": ["Spin–orbit coupling doesn't change the gap in r²SCAN on this structure, and so is taken not to change HSE06's.", "The remaining notes are on the crystal's structure and ground state.", "Another structure of this formula, one built by analogy in space group I-42d, lies 13 meV per atom below the crystal."]}, "run_times": {"this_property": ["HSE06 single point with band energies (8 atoms, 54 k-points, bands at 2 k-points): 23 s on 16 vCPUs (AMD EPYC).", "r²SCAN+SOC single point with band energies (8 atoms, 54 k-points, with a search for the band edges over many further k-points): 26 s on 16 vCPUs (AMD EPYC).", "Together these used 13 vCPU-minutes.", "Of these, the runs added for a study of the band edges with spin–orbit coupling (methods run: r²SCAN+SOC) used 6.9 vCPU-minutes.", "A calculation may also rest on runs that weren't added for it."]}}